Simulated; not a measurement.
{"formula": "WFe5Ir6", "space_group": "Immm", "property": "Bader charges", "method": {"name": "r²SCAN, with Bader's analysis of the density", "program": "our DFT code", "known_error": "In our tests on over 100 crystals, our DFT code's and VASP's mean charges of an element differed by 0.01 e in the median, and by about 0.3 e at most, in perchlorates, where our DFT code's match a calculation with all the electrons."}, "notes": ["Sites are numbered by element in the order of the structure's list, and are given only where an element's atoms differ by 0.05 e or more.", "A Bader charge is not an oxidation state: in a salt it's usually smaller, and in an alloy it also counts how the atoms share the space.", "Our own script averages the atoms' charges, and gives any maximum of the density on a bond between two like atoms of a non-metal or metalloid to those atoms.", "Electrons between the atoms, as in an electride, count as an atom's unless the density has a maximum there.", "The values leave out spin–orbit coupling.", "The remaining notes are on the crystal's structure and ground state.", "r²SCAN puts the magnetic metals Cr, Fe and Co too low in energy beside many of their compounds, so one that has been made can seem unstable, most of all where that element is among its competing phases.", "r²SCAN can give a metal moments that are too large, or that the real one lacks, and can choose the wrong order."], "caution": "The crystal's structure or ground state is in some doubt; see the notes after the results.", "values": {"mean_charges_e": {"W": 1.14, "Fe": 0.73, "Ir": -0.8}, "charges_of_unlike_sites_e": {"Fe1": 0.79, "Fe2": 0.77, "Fe3": 0.66}, "mean_basin_volumes_Å3": {"W": 12.5, "Fe": 9.5, "Ir": 17.1}}, "structure": {"cell": {"a": 3.94, "b": 7.024, "c": 11.782}, "sites": [["W", "2a", 0, 0, 0], ["Fe", "2d", 0.5, 0, 0.5], ["Fe", "4i", 0, 0, 0.3264], ["Fe", "4j", 0.5, 0, 0.1581], ["Ir", "4h", 0, 0.2394, 0.5], ["Ir", "8l", 0, 0.255, 0.1675]], "relaxed_in": "r²SCAN", "starting_structure": "a calculated one from the Alexandria database"}, "ground_state": {"method": "r²SCAN", "program": "our DFT code", "energy_above_hull_meV_per_atom": 61, "magnetic_order": "antiferromagnetic"}, "notes_on_the_results": {"notes": ["The remaining notes are on the crystal's structure and ground state.", "In its magnetic order, a distortion strains the crystal by up to 0.2% and shifts atoms by up to 0.03 Å, which is averaged out in the structure that is given."]}, "run_times": {"this_property": ["Our DFT code, r²SCAN single point with Bader charges (24 atoms, 320 k-points, spin-polarised): 2.7 min on 16 vCPUs (Intel Xeon)."]}}